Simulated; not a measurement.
{"formula": "Rh2FeSb", "space_group": "I4/mmm", "property": "magnetic moments under pressure", "method": {"name": "r²SCAN, from cells of slightly less and more volume with the shape and atoms relaxed, at 0 K", "program": "dft", "known_error": "In our tests of r²SCAN on three strongly magnetic metals, the net moment's fall with pressure was within 12% of the measured one in two of them, but three times too small in YFe₂, and in 29 crystals whose d ln m/d ln V was 1 or more, another meta-GGA found no magnetic order in half, and typically differed by a factor of two in the rest."}, "notes": ["The values leave out spin–orbit coupling.", "The remaining notes are on the crystal's structure and ground state.", "r²SCAN puts the magnetic metals Cr, Fe and Co too low in energy beside many of their compounds, so one that has been made can seem unstable, most of all where that element is among its competing phases.", "r²SCAN can give a metal moments that are too large, or that the real one lacks, and can choose the wrong order."], "structure": {"cell": {"a": 4.029, "c": 7.327}, "sites": [["Rh", "4d", 0, 0.5, 0.25], ["Fe", "2a", 0, 0, 0], ["Sb", "2b", 0, 0, 0.5]], "relaxed_in": "r²SCAN", "starting_structure": "a calculated one from the Materials Cloud three-dimensional crystals database, as copied in the data set Massive Atomic Diversity"}, "values": {"log_moment_slope_with_log_volume": 0.59, "hydrostatic_bulk_modulus_GPa": 196}, "ground_state": {"method": "r²SCAN", "program": "dft", "energy_above_hull_meV_per_atom": 115, "magnetic_order": "ferromagnetic"}, "notes_on_the_results": {"notes": ["With 2% less and more volume (steps of 0.02 in ln V), and the shape and atoms relaxed, in the same magnetic order, the pressure changes by +4.11 and −3.71 GPa, which is a bulk modulus of 196 GPa. Each 1% of volume changes a by 0.35% and c by 0.30%.", "The integral of the spin density's size, which is 0.99 μB per atom, changes by −1.14% when squeezed and by +1.21% when stretched, so d ln m/d ln V is 0.59. The net moment changes by −0.041 and +0.045 μB per formula unit."]}, "run_times": {"this_property": ["r²SCAN relaxation in a fixed cell, 7 runs (4 atoms, 3,456 k-points, spin-polarised, 1 step): 9 to 13 s each on 16 vCPUs (AMD EPYC), summing to 76 s."]}}